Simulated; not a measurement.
{"formula": "CdZnO2", "space_group": "Cmc2_1", "property": "relaxed structure and formation energy", "method": {"name": "r²SCAN", "program": "dft", "known_error": "On oxides and halides in our tests, it missed measured formation enthalpies by 0.07 eV per atom and volumes by 1% on average. Its competing phases and elements may have used any of our builds. Put on one zero, their energies agreed within 0.13 meV per atom in nine of ten, but about one magnetic run in fifty ended in another state."}, "notes": ["A learned potential took the relaxation's first steps, and DFT finished it. No distortion of lower symmetry was looked for, except any that an order of spins or orbitals brings, so the crystal may be unstable against one.", "The hull is built from a list of measured and predicted phases of these elements, in the same method. Most of those were relaxed by a learned potential and then loosely by DFT, which in a few left the potential's cell as it was.", "A label such as O1 counts that element's sites, in the structure's order.", "The formation energy is relative to hcp Cd, hcp Zn and O₂ molecules.", "The gap of an oxide of Zn, Cd, In or tetravalent Sn in r²SCAN is often half the real one."], "caution": "Some of these results are doubtful; see the notes after them.", "structure": {"cell": {"a": 3.14, "b": 12.606, "c": 5.212}, "sites": [["Cd", "4a", 0, 0.0574, 0], ["Zn", "4a", 0, 0.3102, 0.0105], ["O", "4a", 0, 0.1972, 0.7433], ["O", "4a", 0, 0.4431, 0.8145]], "relaxed_in": "r²SCAN", "before_relaxation": {"source": "a calculated one from the Alexandria database", "space_group": "Cmc2_1", "cell": {"a": 3.195, "b": 12.915, "c": 5.268}, "sites": [["Cd", "4a", 0, 0.0571, 0], ["Zn", "4a", 0, 0.3102, 0.0131], ["O", "4a", 0, 0.197, 0.7469], ["O", "4a", 0, 0.442, 0.8161]]}}, "values": {"formation_energy_eV_per_atom": -1.376, "energy_above_hull_meV_per_atom": 70, "cohesive_energy_eV_per_atom": 3.43, "band_gap_eV": 0.35, "gap_is_direct": false, "least_direct_gap_eV": 0.46, "density_g_per_cm3": 6.75, "volume_Å3_per_atom": 12.89, "magnetic_order": "none", "dimensions_of_bonding": 3, "is_polar": true, "nearest_neighbours_Å": {"Zn–O": 1.96, "Cd–O": 2.21}, "neighbours": {"Cd": "5 O (1 at 2.21, 2 at 2.27 and 2 at 2.34 Å) and 4 Cd (2 at 2.98 and 2 at 3.14 Å) [CdO₅ square pyramid]", "Zn": "4 O (1 at 1.96 and 3 at 1.99 Å) [ZnO₄ tetrahedron, angles 104 to 113°]", "O1": "3 Zn at 1.99 Å and 1 Cd at 2.21 Å", "O2": "1 Zn at 1.96 Å and 4 Cd (2 at 2.27 and 2 at 2.34 Å)"}, "shortest_distances_of_other_pairs_Å": {"Zn–Zn": 3.14, "Cd–Zn": 3.19}, "lowest_mixture_of_other_formulas": [{"formula": "CdO", "space_group": "Fm-3m", "share_of_atoms": 0.5, "formation_energy_eV_per_atom": -1.257, "structure_is_from": "the Materials Project"}, {"formula": "ZnO", "space_group": "P6_3mc", "share_of_atoms": 0.5, "formation_energy_eV_per_atom": -1.636, "structure_is_from": "the Materials Project"}], "energy_above_that_mixture_meV_per_atom": 70}, "notes_on_the_results": {"notes": ["With a gap as narrow as this crystal's, r²SCAN can put the wrong valley lowest, as it does in Ge.", "Through its 5 O, Cd shares edges with 4 Cd, and corners with 4 Cd (Cd–O–Cd 140°) and 7 Zn. Through its 4 O, Zn shares corners with 7 Cd and 6 Zn (Zn–O–Zn 104 to 117°).", "Another structure of this formula, one from Alexandria in space group Pna2_1, lies 29 meV per atom below the crystal. That structure has a formation energy of −1.405 eV per atom and 13.8 Å³ per atom, and is listed with 16 atoms in its primitive cell. On its own mesh of k-points, that structure's gap is 0.5 eV in r²SCAN (a full calculation, which looks between those k-points, may find it up to 1 eV narrower, or closed).", "No moments survive from a start with parallel spins.", "The band gap is indirect, from the zone-boundary point k = (0, 1, 0) to Γ. The least direct gap lies at Γ. Here k is in the reciprocal axes of the conventional cell."]}, "run_times": {"relaxation_and_ground_state": ["The learned potential PET-MAD, first guess at the structure, which DFT may not use (8 atoms): 14 s on 4 vCPUs (AMD EPYC).", "r²SCAN single point, 5 runs (8 atoms): from 8 s (144 k-points, light settings) to 12 s (360 k-points) on 4 vCPUs (AMD EPYC), summing to 52 s.", "r²SCAN relaxation (8 atoms, 162 k-points, 5 steps): 14 s on 4 vCPUs (AMD EPYC).", "r²SCAN single point with band energies, 2 runs (8 atoms, 240 k-points): 10 s (bands at 8 k-points) and 25 s (bands at 218 k-points) on 4 vCPUs (AMD EPYC).", "Together these used 7.7 vCPU-minutes."]}}